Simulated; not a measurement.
{"formula": "NiPtO3", "space_group": "R-3", "property": "magnetic ground state among collinear orders", "method": {"name": "r²SCAN+U (U = 2.4 eV on Ni)", "program": "dft", "known_error": "On oxides and halides with a U in our tests, it told rightly whether a magnet has a net moment or is an antiferromagnet in 158 of 184, missed measured ordered moments by 0.3 μB on average, and gave an order to 10 of 11 that really have none. Its competing phases and elements may have used one too. Put on one zero, their energies agreed within 0.13 meV per atom in nine of ten, but about one magnetic run in fifty ended in another state."}, "notes": ["The moments are spins alone, and a site's is that within a sphere whose radius is about 0.4 of its atom's shortest bond.", "The values with spin–orbit coupling rest on a further run, with no atom moved and the spins started along c. All the others leave it out.", "In our tests on oxides of divalent Mn or Ni, the gap in r²SCAN with a U was mostly too narrow, by up to 1.8 eV."], "caution": "Some of these results are doubtful; see the notes after them.", "structure": {"cell": {"a": 5.165, "c": 13.751}, "sites": [["Ni", "6c", 0, 0, 0.1417], ["Pt", "6c", 0, 0, 0.3429], ["O", "18f", 0.0069, 0.3079, 0.2513]], "relaxed_in": "r²SCAN+U (U = 2.4 eV on Ni)", "starting_structure": "a calculated one from the Open Quantum Materials Database"}, "values": {"magnetic_order": "antiferromagnetic", "kind_of_order_is_decided_in_this_method": true, "net_moment_μB_per_formula_unit": 0.0, "site_moments_μB": {"Ni": [1.66, -1.66], "O": [0.06, -0.06]}, "with_spin_orbit": {"sizes_of_spin_moments_μB": {"Ni": 1.66}}, "without_it_on_the_same_k_points": {"sizes_of_spin_moments_μB": {"Ni": 1.66}}, "list_of_orders": [{"order": "the ground state's order (spins opposed in none of the Ni–Ni pairs at 3.06 Å and all at 3.90 Å)", "energy_meV_per_magnetic_atom": -3.5}, {"order": "spins opposed in all of the Ni–Ni pairs at 3.06 Å and all at 3.90 Å", "energy_meV_per_magnetic_atom": -0.9}, {"order": "spins opposed in 1/3 of the Ni–Ni pairs at 3.06 Å and all at 3.90 Å", "energy_meV_per_magnetic_atom": -0.6}, {"order": "spins opposed in 1/3 of the Ni–Ni pairs at 3.06 Å and none at 3.90 Å", "energy_meV_per_magnetic_atom": -0.4}, {"order": "parallel spins", "energy_meV_per_magnetic_atom": 0}]}, "ground_state": {"method": "r²SCAN+U", "program": "dft", "energy_above_hull_meV_per_atom": 10}, "notes_on_the_results": {"notes": ["By their coarse meshes of k-points, the list's energies can be several meV off.", "Spins are parallel out to 3.06 Å, and opposed in all of the Ni–Ni pairs at 3.90 Å and in none at 5.16 Å.", "This is the lowest state found from nine collinear starts. The list's distances and energies, per Ni, are from rougher runs with fewer k-points, on the structure relaxed from parallel spins. With the full k-points, and relaxed only where that promised a gain, this state lies 3.5 meV per Ni below parallel spins. Relaxing this order promised next to no gain, so its structure is the one to which the parallel start relaxed. The list leaves out further states, from −0.3 up."]}}